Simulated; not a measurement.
{"formula": "Au3Sb", "space_group": "Pmmn", "property": "plasma frequency and Fermi velocity", "method": {"name": "r²SCAN", "program": "The DFT code and BoltzTraP2 26.3.1", "known_error": "In our tests on 28 metals, its plasma frequencies missed the measured ones by 13% in the median and were mostly too high, most of all in the magnets Fe and FeSn, at 1.7 and 2.6 times the measured."}, "notes": ["BoltzTraP2 interpolated the bands from 10500 irreducible k-points. The sums over the Fermi surface are at 300 K, without spin–orbit coupling. The plasma frequency is Drude's, unscreened. All electrons are taken to have one mean free path λ, which isn't calculated. Correlations that make electrons heavier are left out."], "caution": "The crystal's structure or ground state is in some doubt; see the notes after the results.", "structure": {"origin_choice": 2, "cell": {"a": 3.82, "b": 5.659, "c": 7.6}, "sites": [["Au", "2a", 0.25, 0.25, 0.1548], ["Au", "4e", 0.25, 0.0018, 0.6317], ["Sb", "2b", 0.25, 0.75, 0.1244]], "relaxed_in": "r²SCAN", "starting_structure": "a calculated one from the Alexandria database"}, "values": {"plasma_frequency_eV": 6.09, "rms_fermi_velocity_1e5_m_per_s": 8.82, "resistivity_times_mean_free_path_1e-16_ohm_m2": 12.4, "lowest_plasma_frequency_eV": 5.44, "highest_plasma_frequency_eV": 6.96, "resistivity_times_mean_free_path_along_best_axis_1e-16_ohm_m2": 9.85, "resistivity_times_mean_free_path_along_worst_axis_1e-16_ohm_m2": 14.5}, "ground_state": {"method": "r²SCAN", "program": "dft", "energy_above_hull_meV_per_atom": 88, "magnetic_order": "none"}, "notes_on_the_results": {"notes": ["The plasma frequency is 6.96 eV along a, 5.77 along c and 5.44 along b, with a root mean square of 6.09. On their own k-mesh, these sums have 0.37 states per eV and atom at the Fermi level.", "The resistivity times λ is 9.85 × 10⁻¹⁶ Ω m² along a, 13.8 along c and 14.5 along b, with a harmonic mean of 12.4.", "The remaining notes are on the crystal's structure and ground state.", "The crystal's relaxation moved far from the starting structure.", "Another structure of this formula, one from Alexandria in space group Pnma, lies 18 meV per atom below the crystal."]}, "run_times": {"this_property": ["r²SCAN single point with band energies (8 atoms, 280 k-points, bands at 90 k-points): 26 s on 4 vCPUs (Intel Xeon).", "r²SCAN single point with band energies, 23 runs (8 atoms, 280 k-points): from 10 s (bands at 697 k-points) to 51 s (bands at 1,050 k-points) on 16 vCPUs, summing to 9.6 min.", "BoltzTraP2, band interpolation and Boltzmann transport, 4 runs (8 atoms): from 12 s (5 bands, 90 irreducible k-points) to 20 s (6 bands, 1,395 irreducible k-points) on 4 vCPUs (AMD EPYC), summing to 60 s.", "BoltzTraP2, band interpolation and Boltzmann transport, 2 runs (8 atoms, 6 bands): 54 s (3,780 irreducible k-points) and 7.5 min (10,500 irreducible k-points) on 32 vCPUs (AMD EPYC).", "Together these used 7.1 vCPU-hours."]}}